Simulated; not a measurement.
{"property": "core-level binding energies and their shifts (XPS)", "surface": "bare Ir(111)", "species": "What this step leaves on the surface.", "step": "Further dissociation, on bare Ir(111): first TiCl₄ dissociates at its bond to Cl; and in this step the fragment gives Cl to the face", "equation": "TiCl₃* → TiCl₂* + Cl*", "notation": "A star marks what is bound to the surface.", "molecules": ["TiCl₄, titanium tetrachloride"], "series": ["Core levels after a step on several surfaces: first TiCl₄ dissociates at its bond to Cl; and in this step the fragment gives Cl to the face, changing the surface", "Core levels after a step on bare Ir(111): first TiL₄ dissociates at its bond to L; and in this step the fragment gives L to the face, changing the ligand L", "Core levels after a step on bare Ir(111): TiCl₄ loses one Cl after another, the first as it arrives from the gas, changing the number of ligands already lost"], "slab": "The slab was cut from the bulk crystal, with 4 atomic layers. The lowest 2 are held at the bulk's places. Here its cell has 64 Ir, Ti and 4 Cl in all, on 1.02 nm², which makes 0.98 of the added species per nm².", "definition": "A binding energy is the energy that takes one electron out of that atom's core shell, with the other electrons relaxed and the nuclei held, as in the main line of an X-ray photoelectron spectrum (XPS). It counts from the Fermi level. For a shift from a gas, the clean face's work function is added. A shift is this line less the other, so that a positive one is a higher binding energy. Its initial-state part is the change in the depth of the shell's Kohn–Sham level without a hole, and its final-state part is the rest, which is negative where the hole is better screened. Satellites, multiplets and vibrations are left out.", "method": "Plane-wave PAW DFT in VASP 6.6.1, in r²SCAN, RPBE and PBEsol, all on that one structure, with a cutoff of 450 eV, real-space projectors, Gaussian smearing of 0.15 eV, a shifted 3×3 mesh, and the Coulomb kernel cut off across the vacuum. The PAW files are Ir, Ti_sv and Cl_GW. Each energy is the difference of two self-consistent total energies, with and without the hole (ΔSCF). The hole is spherical and has no spin, and the rest of the core is frozen. The runs have no spin. The electron goes to the Fermi level. Our own classical correction, for a charge and its mirror image with the calculated dipole, takes out the repulsion of the hole's periodic images. Charges are Bader's, from critic2, and count the hole's own. They're only a rough guide to a shift, since a hole makes its atom's basin swell, and the border between two atoms of one element moves easily. So a species' gain of Bader electrons overstates what the hole draws from the slab, most of all where its atom is bonded to the surface. A bond here is a distance within about 0.4 Å of the sum of two covalent radii.", "scale": "The calculation gives only differences, so each functional is made to match one measured line of each element, which no shift depends on: Ti 2p3/2 at 453.8 eV from the Fermi level in titanium (as given by the X-Ray Data Booklet); Cl 2p3/2 at 207.39 eV in HCl gas (as given by Beach, 1985); Ir 4f7/2 at 60.8 eV from the Fermi level in iridium (as given by the X-Ray Data Booklet).", "known_errors": "Our lab check was on faces of metals, clean and with atoms or small molecules. r²SCAN missed 19 measured shifts of the substrate's own top atoms by 0.07 eV on average, or 20% of their mean size (RPBE by 0.06 eV and PBEsol by 0.06 eV), and by 0.1 at most, and had the right sign in 15 of the 15 of 0.2 eV or more. It missed 34 binding energies by 0.20 eV on average, or 0.05% (RPBE by 0.26 eV and PBEsol by 0.27 eV), and by 0.7 at most. In a change of those from one species or surface to another it missed by 0.29 eV, or 23% of the changes' mean size. That met our own marks. It had no case like this one, with such a species on this sort of substrate, so these values' errors may be larger. A transition metal's own line in a compound is less sure: r²SCAN missed 6 measured shifts of Ti, Cr, Fe and Co between gases by 0.45 eV on average, or 18% (HSE06 by 0.30 eV). The scale of Ti is set in a metallic crystal, and carries over to other materials less well. On such scales r²SCAN's binding energies of gases were off from measurements by -0.1 to +0.1 eV for Sn, -1.2 to -0.3 eV for Ti, -1.1 to -0.3 eV for Cr, +0.3 to +0.4 eV for Fe and +0.2 to +0.9 eV for Co (at most 0.3%), and no other element was tested. A distance between such a line and another element's has that error too, and shifts between like compounds should be surer. On the molecules by which we chose the PAW files, r²SCAN's shifts differed on average from those of all-electron PySCF, whose whole core relaxes, by 0.09 eV for Ti (3%; 3 molecules; 0.10 eV in the final-state part alone) and 0.09 eV for Cl (3%; 7 molecules; 0.03 eV in the final-state part alone). No all-electron calculation has tested the frozen core of Ir. In tests on Al, Cu or Ru, a line moved by 0.02 eV on average and 0.07 at most with the holes twice as far apart, at the same coverage (6 holes, in PBEsol); by 0.01 eV on average and 0.02 at most with a finer k-mesh (6 holes, in PBEsol); by 0.04 eV on average and 0.14 at most with a cutoff of 600 eV and exact projectors (6 holes, in r²SCAN). At the top of a tall species the holes' distance moved one by 0.11 eV. No thicker slab of a metal was tested. No shift of a surface species from a free molecule was checked against measurements, and such a one also has the error of the face's vacuum level. The lines are for this coverage, and include the field of the species in the other cells. In three PBEsol tests outside metals, a quarter of the coverage moved a line by 0.14 to 0.37 eV, or 14 to 27% of the species' change to the vacuum level. A line also depends on its structure: bonds 0.02 Å shorter moved one molecule's Hf 4f by 0.22 eV.", "substrate": {"about": "Its own lines are of a hole in a supercell of 64 atoms of the bulk crystal, at the slab's calculated lattice. The scales' crystals have lattices of their own, so even a pure metal's line can differ a little from the one that sets its scale.", "binding_energy_eV": {"Ir 4f7/2": {"r²SCAN": 60.81, "RPBE": 60.81, "PBEsol": 60.81}}, "clean_face's_work_function_eV": {"r²SCAN": 5.56, "RPBE": 5.35, "PBEsol": 5.64}, "work_function_with_the_species_in_r²SCAN_eV": 5.34}, "lines": [{"line": "Ti 2p3/2", "atom": "Ti1", "which_is": "Ti in Cl2Ti, bonded to 2 Cl, and to 4 Ir of the surface", "atoms_like_it_with_itself": 1, "bond_lengths_ang": {"Cl": [2.22, 2.31], "surface Ir": [2.4, 2.41, 2.94, 3.2]}, "height_over_the_clean_face's_outermost_heavy_atom_ang": 2.0, "doubt": "So cases with and without spin compare poorly.", "binding_energy_eV": {"RPBE": 454.68, "PBEsol": 454.66}, "shifts": [{"from": "free TiCl4's Ti bonded to 4 Cl", "eV": {"RPBE": -4.56, "PBEsol": -4.25}, "initial-state_part_in_r²SCAN_eV": -1.32, "final-state_part_in_r²SCAN_eV": -3.32}], "in_r²SCAN": {"bader_charge_without_and_with_the_hole_e": [1.66, 1.31], "species'_gain_of_bader_electrons_with_the_hole": 1.23, "correction_for_the_hole's_images_already_included_eV": 0.0}}, {"line": "Cl 2p3/2", "atom": "Cl2", "which_is": "Cl, bonded to 3 Ir of the surface", "atoms_like_it_with_itself": 2, "bond_lengths_ang": {"surface Ir": [2.44, 2.49, 2.55]}, "height_over_the_clean_face's_outermost_heavy_atom_ang": 1.9, "binding_energy_eV": {"r²SCAN": 198.7, "RPBE": 198.79, "PBEsol": 198.84}, "shifts": [{"from": "free TiCl4's Cl bonded to Ti", "eV": {"r²SCAN": -1.76, "RPBE": -1.77, "PBEsol": -1.54}, "initial-state_part_in_r²SCAN_eV": 1.37, "final-state_part_in_r²SCAN_eV": -3.13}], "in_r²SCAN": {"bader_charge_without_and_with_the_hole_e": [-0.35, 0.02], "species'_gain_of_bader_electrons_with_the_hole": 0.69, "correction_for_the_hole's_images_already_included_eV": 0.0}}, {"line": "Cl 2p3/2", "atom": "Cl3", "which_is": "Cl in Cl2Ti, bonded to Ti, and to Ir of the surface", "atoms_like_it_with_itself": 1, "bond_lengths_ang": {"Ti": [2.31], "surface Ir": [2.53]}, "height_over_the_clean_face's_outermost_heavy_atom_ang": 2.6, "binding_energy_eV": {"r²SCAN": 198.54, "RPBE": 198.58, "PBEsol": 198.61}, "shifts": [{"from": "free TiCl4's Cl bonded to Ti", "eV": {"r²SCAN": -1.92, "RPBE": -1.99, "PBEsol": -1.78}, "initial-state_part_in_r²SCAN_eV": 0.56, "final-state_part_in_r²SCAN_eV": -2.48}], "in_r²SCAN": {"bader_charge_without_and_with_the_hole_e": [-0.53, -0.01], "species'_gain_of_bader_electrons_with_the_hole": 0.68, "correction_for_the_hole's_images_already_included_eV": -0.02}}, {"line": "Cl 2p3/2", "atom": "Cl4", "which_is": "Cl in Cl2Ti, bonded to Ti", "atoms_like_it_with_itself": 1, "bond_lengths_ang": {"Ti": [2.22]}, "height_over_the_clean_face's_outermost_heavy_atom_ang": 3.5, "binding_energy_eV": {"r²SCAN": 198.01, "RPBE": 198.06, "PBEsol": 198.05}, "shifts": [{"from": "free TiCl4's Cl bonded to Ti", "eV": {"r²SCAN": -2.46, "RPBE": -2.5, "PBEsol": -2.34}, "initial-state_part_in_r²SCAN_eV": -0.46, "final-state_part_in_r²SCAN_eV": -2.0}], "in_r²SCAN": {"bader_charge_without_and_with_the_hole_e": [-0.6, 0.03], "species'_gain_of_bader_electrons_with_the_hole": 0.67, "correction_for_the_hole's_images_already_included_eV": -0.08}}, {"line": "Ir 4f7/2", "atom": "Ir5", "which_is": "surface Ir bonded to 9 Ir, and to Cl and Ti of the species", "atoms_like_it_with_itself": 1, "bond_lengths_ang": {"Ir": "2.68 to 2.78", "species Cl": [2.53], "species Ti": [2.94]}, "height_over_the_clean_face's_outermost_heavy_atom_ang": 0.1, "binding_energy_eV": {"r²SCAN": 60.48, "RPBE": 60.48, "PBEsol": 60.5}, "shifts": [{"from": "the substrate's own line", "eV": {"r²SCAN": -0.32, "RPBE": -0.32, "PBEsol": -0.31}, "initial-state_part_in_r²SCAN_eV": -0.31, "final-state_part_in_r²SCAN_eV": -0.01}], "in_r²SCAN": {"bader_charge_without_and_with_the_hole_e": [0.01, -0.14], "correction_for_the_hole's_images_already_included_eV": 0.0}}, {"line": "Ir 4f7/2", "atom": "Ir6", "which_is": "surface Ir bonded to 9 Ir, and to Ti of the species", "atoms_like_it_with_itself": 3, "bond_lengths_ang": {"Ir": "2.63 to 2.82", "species Ti": [2.4]}, "height_over_the_clean_face's_outermost_heavy_atom_ang": 0.1, "binding_energy_eV": {"r²SCAN": 60.49, "RPBE": 60.49, "PBEsol": 60.48}, "shifts": [{"from": "the substrate's own line", "eV": {"r²SCAN": -0.32, "RPBE": -0.32, "PBEsol": -0.32}, "initial-state_part_in_r²SCAN_eV": -0.48, "final-state_part_in_r²SCAN_eV": 0.16}], "in_r²SCAN": {"bader_charge_without_and_with_the_hole_e": [-0.35, -0.47], "correction_for_the_hole's_images_already_included_eV": 0.0}}, {"line": "Ir 4f7/2", "atom": "Ir7", "which_is": "surface Ir bonded to 9 Ir, and to Cl of the species", "atoms_like_it_with_itself": 6, "bond_lengths_ang": {"Ir": "2.63 to 2.79", "species Cl": [2.49]}, "height_over_the_clean_face's_outermost_heavy_atom_ang": 0.0, "binding_energy_eV": {"r²SCAN": 60.46, "RPBE": 60.47, "PBEsol": 60.48}, "shifts": [{"from": "the substrate's own line", "eV": {"r²SCAN": -0.35, "RPBE": -0.34, "PBEsol": -0.33}, "initial-state_part_in_r²SCAN_eV": -0.35, "final-state_part_in_r²SCAN_eV": 0.0}], "in_r²SCAN": {"bader_charge_without_and_with_the_hole_e": [0.06, -0.1], "range_of_the_like_atoms'_initial-state_shifts_from_this_one_eV": [-0.07, 0.05], "correction_for_the_hole's_images_already_included_eV": 0.0}}], "agreement_of_the_functionals": {"shifts_whose_sign_they_agree_on": 7, "shifts_whose_sign_they_disagree_on": 0, "their_mean_span": "0.15 eV, or 9% of the shifts' mean size"}, "clean_face's_top_atoms'_binding_energies_in_r²SCAN_eV": ["Ir bonded to 9 Ir, 0.0 Å deep: 60.34", "Ir bonded to 12 Ir, 2.2 Å deep: 60.96"], "structure": {"about": "In Å, with z along the outward normal. The atoms with lines are numbered, and the rest of the species and the slab's nearest atoms follow.", "cell_ang": [[10.844, 0.0, 0.0], [-5.422, 9.391, 0.0], [0.0, 0.0, 21.0]], "atoms": ["Ti1 0.00 0.00 0.00", "Cl2 1.95 -4.33 -0.09", "Cl3 1.97 -1.05 0.60", "Cl4 -1.47 0.82 1.45", "Ir5 1.92 -1.11 -1.93", "Ir6 0.55 1.29 -1.95", "Ir7 4.60 -1.09 -2.01", "Cl 5.97 -1.88 -0.09", "Ir -0.86 -1.15 -1.94", "Ir 1.90 -5.87 -2.00", "Ir 7.35 -1.11 -2.01", "Ir 3.27 -3.48 -2.02", "Ir 5.98 -3.52 -2.00", "Ir 0.50 -3.47 -2.01", "Ir 3.26 -0.35 -4.15", "Ir -0.78 3.56 -2.03", "Ir 1.91 3.56 -2.02", "Ir 4.59 -2.70 -4.17", "Ir 5.97 -0.34 -4.20", "Ir 3.26 1.26 -2.03", "Ir 5.96 1.25 -2.03", "Ir -2.17 1.23 -2.01", "Ir -0.81 2.00 -4.21", "Ir 1.90 -2.67 -4.18", "Ir 0.55 -0.34 -4.18", "Ir 1.91 2.01 -4.22"]}, "run_times": ["the ground state of a slab in VASP, in PBEsol and then RPBE and then r²SCAN (69 atoms): 1,941 s on 16 vCPUs (Intel Xeon).", "a core hole of a slab in VASP, in PBEsol and then RPBE and then r²SCAN, 7 runs (69 atoms): 1,537 to 2,894 s each on 16 vCPUs (AMD EPYC)."]}